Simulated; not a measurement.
{"subject": "Diffusion of S along the Σ3 (112)[1-10] symmetric tilt boundary of Cu (fcc)", "series": ["Solutes and the host's own atoms diffusing along the Σ3 (112)[1-10] symmetric tilt boundary of Cu (fcc), in which the moving element changes", "Diffusion of S along grain boundaries of Cu (fcc), in which the boundary changes", "Diffusion of S along the Σ3 (112)[1-10] symmetric tilt boundary of metals, in which the host changes"], "method": "Plane-wave PAW r²SCAN, at a cutoff of 450 eV, with no spin–orbit coupling, zero-point energy, tunnelling or entropy. The periodic cell has 232 sites and one defect, 8.0 Å from its images. Its size is fixed, as are the atoms at its second boundary, 21.3 Å away. The perfect crystal's cell has 108 sites, and meshes that are about as dense. A learned potential proposed the defect's forms and the hops between them, some of several atoms at once, within about 4.5 Å of the boundary. An optimiser of ours then relaxed on r²SCAN's forces the forms that might be lowest, and the forms and saddles of the lowest routes, aiming at 0.03 eV/Å, on 6 k-points and with a Gaussian smearing of 0.25 eV. Those runs had no spin. It passed by those of the host's hops that the potential, corrected by the case's DFT results, put about 0.3 eV or more under their route's top. Hops in which atoms pass from site to site in a ring round the cell were left out. Each relaxed hop was traced from end to end, in steps that move no atom by more than about 1 Å, so a short one may have no points but its ends and its top. No frequencies were calculated. Each energy is a single point on 21 k-points, with a search for lower electronic states, extrapolated from a smearing of 0.15 eV. There the program solves a few k-points and interpolates to the rest, and the search's trials take a coarser mesh. The other methods are such single points on r²SCAN's deciding structures, on 21 k-points, scaled to their own volume of Cu: PBEsol (360 eV, lengths × 0.9964) and RPBE (360 eV, lengths × 1.0269). Lengths, charges and moments are r²SCAN's. A route is a chain of hops that carries S on without end, at least partly along the named direction, and its migration barrier is its highest point over that defect's lowest form. A guest and its vacancy or extra atom travel together, within about half the cell's width, so routes on which they part are left out. Each activation energy counts from the lowest state in its own cell, so where the boundary binds the mover it can have a higher one than the crystal and still carry more. An activation energy adds the cost of forming that defect from the lowest state of S in the same cell, with the host's atoms taken from or given to the perfect crystal.", "known_errors": "In random cases without a gap, a second search, twice as hard and on another potential, changed the easiest direction's value by 0.03 eV on average (2% of the mean value), and by over 0.1 eV in 4 of 32, and the other direction's by 0.02 eV on average (1% of the mean value), and by over 0.1 eV in 3 of 32. In tests, mostly of metals' grain boundaries, a new search in a cell of about twice the area changed the easiest direction's value by 0.15 eV on average (8% of the mean value), and by over 0.1 eV in 7 of 12, and the other direction's by 0.13 eV on average (6% of the mean value), and by over 0.1 eV in 3 of 11. One ordered boundary or interface at 0 K isn't a real one, which is more disordered and has many routes.", "lab_check": "This sort missed its lab check, of activation energies in metals. Differences between guests in one metal were off by 0.41 eV, or 148% of their measured size. Differences between metals' self-diffusion were off by 0.50 eV, or 54% of their measured size. Most guests' measurements are of the triple product, which includes segregation, and were compared with the route's top over the guest in the perfect crystal. The median of three of our higher-energy boundaries stood for a polycrystal. Each was taken in its easiest direction, though a real polycrystal needs the harder ones too.", "clean_boundary": {"method": "r²SCAN", "crystal": "fcc", "sigma": 3, "disorientation_deg": 60.0, "energy_J_m2": 0.657, "excess_volume_A": 0.1, "work_of_separation_J_m2": 2.94, "roomiest_hole_radius_A": 1.91, "roomiest_hole_radius_in_the_bulk_A": 1.79, "repeat_in_coincidence_cells": 1, "found_by": "A search of 1,000 trials on interatomic potentials, ranked by the learned PET-MAD, varied the grains' slide, the boundary's number of atoms and its repeat, at the crystal's composition. r²SCAN relaxed the lowest candidates, and this is the lowest of those that ended soundly, or the simplest that ties with it."}, "doubts": ["Some of these results are doubtful; see the notes after them."], "in_the_perfect_crystal": [{"defect": "S on a site", "searched": {"PET-MAD": {"starts": 5, "forms": 1}, "r²SCAN": {"forms": 1}}, "forms": [{"form": "A", "S": {"neighbours_A": {"Cu": [2.55, 2.55, 2.55, 2.56, 2.56, 2.56, 2.56, 2.56, 2.57, 2.57, 2.57, 2.57]}, "next_atom_beyond_those_A": 3.59, "Voronoi_volume_A3": 11.9, "from_the_nearest_Cu_site_A": 0.01, "Bader_charge_e": -0.75}, "over_the_lowest_form_eV": {"r²SCAN": 0.0}}], "lowest_form_over_the_lowest_state_of_S_here_eV": {"r²SCAN": 0.0, "PBEsol": 0.0, "RPBE": 0.0}}, {"defect": "S in place of Cu, with one Cu vacancy", "searched": {"PET-MAD": {"starts": 20, "forms": 5, "paths": 9}, "r²SCAN": {"forms": 1, "paths": 2}}, "forms": [{"form": "A", "S": {"neighbours_A": {"Cu": [2.4, 2.4, 2.41, 2.41, 2.55, 2.58, 2.7, 2.71, 2.72, 2.72, 2.81]}, "next_atom_beyond_those_A": 3.39, "Voronoi_volume_A3": 13.1, "from_the_nearest_Cu_site_A": 0.29, "Bader_charge_e": -0.74}, "emptiest_Cu_site_before_it_was_emptied": {"neighbours_A": {"Cu": [2.53, 2.53, 2.53, 2.53, 2.53, 2.53, 2.53, 2.53, 2.53, 2.53, 2.53, 2.53]}, "next_atom_beyond_those_A": 3.58, "Voronoi_volume_A3": 11.4}, "nearest_atom_to_that_site_now_A": 2.24, "S_to_that_A": 2.24, "over_the_lowest_form_eV": {"r²SCAN": 0.0}}], "lowest_form_over_the_lowest_state_of_S_here_eV": {"r²SCAN": 0.73, "PBEsol": 0.87, "RPBE": 0.64}, "main_hops": [{"hop": 1, "between_forms": ["A", "A"], "atoms_that_move_A": [["S", 1.96]], "S_at_the_top": {"neighbours_A": {"Cu": [2.25, 2.26, 2.29, 2.29]}, "next_atom_beyond_those_A": 2.73, "Voronoi_volume_A3": 14.4, "Bader_charge_e": -0.71}, "top_over_its_two_ends_eV": {"r²SCAN": [0.2, 0.2]}, "top_over_the_lowest_form_eV": {"r²SCAN": 0.2}}, {"hop": 2, "between_forms": ["A", "A"], "atoms_that_move_A": [["Cu", 2.5]], "Cu_at_the_top": {"neighbours_A": {"S": [2.25], "Cu": [2.34, 2.36, 2.36, 2.75, 2.75, 2.75, 2.76]}, "next_atom_beyond_those_A": 3.29, "Voronoi_volume_A3": 14.5, "Bader_charge_e": 0.2}, "top_over_its_two_ends_eV": {"r²SCAN": [0.74, 0.74]}, "top_over_the_lowest_form_eV": {"r²SCAN": 0.74}}], "lowest_route_in_any_direction": {"hops_in_a_repeat": 4, "repeat_A": 2.53, "highest_hop": 2, "migration_barrier_eV": {"r²SCAN": 0.74, "PBEsol": 0.74, "RPBE": 0.64}}}, {"defect": "S as an interstitial, or on a site beside an interstitial Cu atom", "not_calculated": "The learned potential put this defect's forms, and any routes that it found, over 1 eV above another's."}], "at_the_boundary": [{"defect": "S on a site", "searched": {"PET-MAD": {"starts": 28, "forms": 12}, "r²SCAN": {"forms": 4}}, "forms": [{"form": "A", "S": {"height_A": 1.17, "neighbours_A": {"Cu": [2.4, 2.4, 2.43, 2.44, 2.47, 2.47, 2.5, 2.58, 2.6, 2.74]}, "next_atom_beyond_those_A": 3.09, "Voronoi_volume_A3": 12.1, "from_the_nearest_Cu_site_A": 0.11, "Bader_charge_e": -0.77}, "over_the_lowest_form_eV": {"r²SCAN": 0.0}}], "lowest_form_over_the_lowest_state_of_S_here_eV": {"r²SCAN": 0.0, "PBEsol": 0.0, "RPBE": 0.0}}, {"defect": "S in place of Cu, with one Cu vacancy", "searched": {"PET-MAD": {"starts": 272, "forms": 258, "paths": 926}, "r²SCAN": {"forms": 27, "paths": 21, "further_tops_looked_at": 17}}, "forms": [{"form": "A", "S": {"height_A": 1.21, "neighbours_A": {"Cu": [2.33, 2.33, 2.36, 2.4, 2.45, 2.45, 2.49, 2.61, 2.78]}, "next_atom_beyond_those_A": 3.06, "Voronoi_volume_A3": 12.3, "from_the_nearest_Cu_site_A": 0.12, "Bader_charge_e": -0.79}, "emptiest_Cu_site_before_it_was_emptied": {"height_A": 1.11, "neighbours_A": {"Cu": [2.45, 2.45, 2.47, 2.47, 2.48, 2.51, 2.51, 2.53, 2.53, 2.56, 2.56]}, "next_atom_beyond_those_A": 3.45, "Voronoi_volume_A3": 11.6}, "nearest_atom_to_that_site_now_A": 2.25, "S_to_that_A": 2.48, "over_the_lowest_form_eV": {"r²SCAN": 0.0}}, {"form": "B", "S": {"height_A": 1.03, "neighbours_A": {"Cu": [2.34, 2.39, 2.43, 2.49, 2.49, 2.55, 2.56, 2.58, 2.64, 2.71]}, "next_atom_beyond_those_A": 3.52, "Voronoi_volume_A3": 12.6, "from_the_nearest_Cu_site_A": 0.11, "Bader_charge_e": -0.78}, "emptiest_Cu_site_before_it_was_emptied": {"height_A": 0.92, "neighbours_A": {"Cu": [2.42, 2.42, 2.45, 2.45, 2.45, 2.45, 2.49, 2.49, 2.52, 2.53, 2.53, 2.93]}, "next_atom_beyond_those_A": 3.57, "Voronoi_volume_A3": 11.0}, "nearest_atom_to_that_site_now_A": 2.25, "S_to_that_A": 2.34, "over_the_lowest_form_eV": {"r²SCAN": 0.01}}, {"form": "C", "S": {"height_A": 0.78, "neighbours_A": {"Cu": [2.29, 2.34, 2.36, 2.38, 2.39, 2.49, 2.5, 2.58, 2.59, 2.64]}, "next_atom_beyond_those_A": 3.26, "Voronoi_volume_A3": 11.3, "from_the_nearest_Cu_site_A": 0.2, "Bader_charge_e": -0.8}, "emptiest_Cu_site_before_it_was_emptied": {"height_A": 0.92, "neighbours_A": {"Cu": [2.42, 2.42, 2.45, 2.45, 2.45, 2.45, 2.49, 2.49, 2.52, 2.53, 2.53, 2.93]}, "next_atom_beyond_those_A": 3.57, "Voronoi_volume_A3": 11.0}, "nearest_atom_to_that_site_now_A": 2.24, "S_to_that_A": 2.45, "over_the_lowest_form_eV": {"r²SCAN": 0.06}}, {"form": "D", "S": {"height_A": 2.99, "neighbours_A": {"Cu": [2.31, 2.32, 2.36, 2.44, 2.44, 2.45, 2.49, 2.51, 2.58, 2.65]}, "next_atom_beyond_those_A": 3.29, "Voronoi_volume_A3": 11.4, "from_the_nearest_Cu_site_A": 0.1, "Bader_charge_e": -0.79}, "emptiest_Cu_site_before_it_was_emptied": {"height_A": 2.96, "neighbours_A": {"Cu": [2.42, 2.42, 2.43, 2.43, 2.46, 2.46, 2.48, 2.5, 2.5, 2.53, 2.53]}, "next_atom_beyond_those_A": 3.19, "Voronoi_volume_A3": 11.0}, "nearest_atom_to_that_site_now_A": 2.3, "S_to_that_A": 2.43, "over_the_lowest_form_eV": {"r²SCAN": 0.09}}, {"form": "E", "S": {"height_A": 1.12, "neighbours_A": {"Cu": [2.37, 2.38, 2.43, 2.44, 2.44, 2.47, 2.47, 2.58, 2.6, 2.73]}, "next_atom_beyond_those_A": 3.43, "Voronoi_volume_A3": 12.0, "from_the_nearest_Cu_site_A": 0.03, "Bader_charge_e": -0.78}, "emptiest_Cu_site_before_it_was_emptied": {"height_A": 0.14, "neighbours_A": {"Cu": [2.41, 2.44, 2.49, 2.49, 2.53, 2.53, 2.54, 2.54, 2.55, 2.55, 2.56]}, "next_atom_beyond_those_A": 3.46, "Voronoi_volume_A3": 11.7}, "nearest_atom_to_that_site_now_A": 2.21, "S_to_that_A": 2.54, "over_the_lowest_form_eV": {"r²SCAN": 0.15}}, {"form": "F", "S": {"height_A": 0.52, "neighbours_A": {"Cu": [2.31, 2.34, 2.34, 2.35, 2.49, 2.49, 2.55]}, "next_atom_beyond_those_A": 2.97, "Voronoi_volume_A3": 13.8, "from_the_nearest_Cu_site_A": 1.39, "Bader_charge_e": -0.74}, "emptiest_Cu_site_before_it_was_emptied": {"height_A": 0.14, "neighbours_A": {"Cu": [2.41, 2.44, 2.49, 2.49, 2.53, 2.53, 2.54, 2.54, 2.55, 2.55, 2.56]}, "next_atom_beyond_those_A": 3.46, "Voronoi_volume_A3": 11.7}, "nearest_atom_to_that_site_now_A": 1.41, "S_to_that_A": 1.41, "over_the_lowest_form_eV": {"r²SCAN": 0.23}}, {"form": "G", "S": {"height_A": 0.0, "neighbours_A": {"Cu": [2.3, 2.37, 2.39, 2.45, 2.51, 2.51, 2.58, 2.7, 2.8, 2.82]}, "next_atom_beyond_those_A": 3.33, "Voronoi_volume_A3": 12.9, "from_the_nearest_Cu_site_A": 0.27, "Bader_charge_e": -0.75}, "emptiest_Cu_site_before_it_was_emptied": {"height_A": 2.03, "neighbours_A": {"Cu": [2.48, 2.5, 2.5, 2.5, 2.5, 2.52, 2.53, 2.53, 2.53, 2.53, 2.54, 2.54]}, "next_atom_beyond_those_A": 3.54, "Voronoi_volume_A3": 11.3}, "nearest_atom_to_that_site_now_A": 2.31, "S_to_that_A": 2.31, "over_the_lowest_form_eV": {"r²SCAN": 0.3}}, {"form": "H", "S": {"height_A": 1.34, "neighbours_A": {"Cu": [2.33, 2.36, 2.43, 2.46, 2.47, 2.51, 2.51]}, "next_atom_beyond_those_A": 2.8, "Voronoi_volume_A3": 13.4, "from_the_nearest_Cu_site_A": 0.48, "Bader_charge_e": -0.75}, "emptiest_Cu_site_before_it_was_emptied": {"height_A": 2.03, "neighbours_A": {"Cu": [2.48, 2.5, 2.5, 2.5, 2.5, 2.52, 2.53, 2.53, 2.53, 2.53, 2.54, 2.54]}, "next_atom_beyond_those_A": 3.54, "Voronoi_volume_A3": 11.3}, "nearest_atom_to_that_site_now_A": 2.2, "S_to_that_A": 2.2, "over_the_lowest_form_eV": {"r²SCAN": 0.33}}, {"form": "I", "S": {"height_A": 0.62, "neighbours_A": {"Cu": [2.33, 2.38, 2.41, 2.42, 2.51, 2.54, 2.58, 2.68, 2.68]}, "next_atom_beyond_those_A": 3.1, "Voronoi_volume_A3": 12.9, "from_the_nearest_Cu_site_A": 0.3, "Bader_charge_e": -0.76}, "emptiest_Cu_site_before_it_was_emptied": {"height_A": 0.87, "neighbours_A": {"Cu": [2.44, 2.45, 2.45, 2.5, 2.5, 2.53, 2.53, 2.56, 2.71, 2.71, 2.79, 2.79]}, "next_atom_beyond_those_A": 3.19, "Voronoi_volume_A3": 12.0}, "nearest_atom_to_that_site_now_A": 2.21, "S_to_that_A": 2.52, "over_the_lowest_form_eV": {"r²SCAN": 0.37}}], "main_hops": [{"hop": 1, "between_forms": ["A", "A"], "atoms_that_move_A": [["S", 2.42]], "S_at_the_top": {"height_A": 1.27, "neighbours_A": {"Cu": [2.17, 2.2, 2.29, 2.45, 2.47, 2.64]}, "next_atom_beyond_those_A": 2.95, "Voronoi_volume_A3": 13.9, "Bader_charge_e": -0.74}, "top_over_its_two_ends_eV": {"r²SCAN": [0.39, 0.39]}, "top_over_the_lowest_form_eV": {"r²SCAN": 0.39}}, {"hop": 2, "between_forms": ["B", "E"], "atoms_that_move_A": [["Cu", 2.36]], "Cu_at_the_top": {"height_A": 0.34, "neighbours_A": {"S": [2.26], "Cu": [2.33, 2.33, 2.34, 2.57, 2.61, 2.85]}, "next_atom_beyond_those_A": 2.88, "Voronoi_volume_A3": 13.7, "Bader_charge_e": 0.17}, "top_over_its_two_ends_eV": {"r²SCAN": [0.59, 0.46]}, "top_over_the_lowest_form_eV": {"r²SCAN": 0.6}}, {"hop": 3, "between_forms": ["F", "G"], "atoms_that_move_A": [["Cu", 2.42], ["S", 1.33]], "S_at_the_top": {"height_A": 0.0, "neighbours_A": {"Cu": [2.24, 2.31, 2.33, 2.35, 2.4, 2.44, 2.49, 2.54, 2.81, 2.95]}, "next_atom_beyond_those_A": 3.3, "Voronoi_volume_A3": 11.4, "Bader_charge_e": -0.8}, "top_over_its_two_ends_eV": {"r²SCAN": [0.49, 0.42]}, "top_over_the_lowest_form_eV": {"r²SCAN": 0.72}}, {"hop": 4, "between_forms": ["one that isn't listed", "one that isn't listed"], "atoms_that_move_A": [["Cu", 2.25]], "Cu_at_the_top": {"height_A": 0.11, "neighbours_A": {"S": [2.28], "Cu": [2.36, 2.41, 2.44, 2.62, 2.78, 2.78, 2.82, 2.86, 2.91]}, "next_atom_beyond_those_A": 3.3, "Voronoi_volume_A3": 14.4, "Bader_charge_e": 0.17}, "top_over_the_lowest_form_eV": {"r²SCAN": 0.81}}, {"hop": 5, "between_forms": ["H", "I"], "atoms_that_move_A": [["Cu", 2.34]], "Cu_at_the_top": {"height_A": 1.58, "neighbours_A": {"S": [2.28], "Cu": [2.36, 2.4, 2.48, 2.65, 2.69, 2.77, 2.95]}, "next_atom_beyond_those_A": 3.26, "Voronoi_volume_A3": 14.9, "Bader_charge_e": 0.21}, "top_over_its_two_ends_eV": {"r²SCAN": [0.5, 0.46]}, "top_over_the_lowest_form_eV": {"r²SCAN": 0.83}}], "lowest_route_along_[1-10]": {"hops_in_a_repeat": 5, "repeat_A": {"[1-10]": 2.53, "[11-1]": 0.0}, "highest_hop": 2, "migration_barrier_eV": {"r²SCAN": 0.6, "PBEsol": 0.57, "RPBE": 0.51}}, "lowest_route_along_[11-1]": {"highest_hop": 5, "migration_barrier_eV": {"r²SCAN": 0.83, "PBEsol": 0.83, "RPBE": 0.71}}}, {"defect": "S as an interstitial, or on a site beside an interstitial Cu atom", "searched": {"PET-MAD": {"starts": 181, "forms": 49, "paths": 508}, "r²SCAN": {"forms": 9, "paths": 7, "further_tops_looked_at": 10}}, "forms": [{"form": "A", "S": {"height_A": 0.06, "neighbours_A": {"Cu": [2.14, 2.18, 2.18, 2.36, 2.37, 2.41, 2.41, 2.5]}, "next_atom_beyond_those_A": 2.85, "Voronoi_volume_A3": 10.4, "from_the_nearest_Cu_site_A": 1.57, "Bader_charge_e": -0.81}, "host_atoms_well_off_their_sites": 2, "over_the_lowest_form_eV": {"r²SCAN": 0.0}}, {"form": "B", "S": {"height_A": 1.13, "neighbours_A": {"Cu": [2.15, 2.18, 2.19, 2.36, 2.37, 2.39, 2.39, 2.52]}, "next_atom_beyond_those_A": 2.84, "Voronoi_volume_A3": 10.4, "from_the_nearest_Cu_site_A": 1.85, "Bader_charge_e": -0.82}, "over_the_lowest_form_eV": {"r²SCAN": 0.02}}, {"form": "C", "S": {"height_A": 1.16, "neighbours_A": {"Cu": [2.13, 2.22, 2.23, 2.25, 2.25]}, "next_atom_beyond_those_A": 2.66, "Voronoi_volume_A3": 10.9, "from_the_nearest_Cu_site_A": 0.25, "Bader_charge_e": -0.77}, "Cu_atom_farthest_off_a_site": {"height_A": 0.76, "neighbours_A": {"S": [2.13], "Cu": [2.33, 2.34, 2.41, 2.41, 2.48, 2.48, 2.53]}, "next_atom_beyond_those_A": 2.82, "Voronoi_volume_A3": 11.1, "from_the_nearest_Cu_site_A": 1.65}, "S_to_that_A": 2.13, "host_atoms_well_off_their_sites": 5, "over_the_lowest_form_eV": {"r²SCAN": 0.31}}, {"form": "D", "S": {"height_A": 0.48, "neighbours_A": {"Cu": [2.33, 2.41, 2.46, 2.52, 2.52, 2.55, 2.59, 2.68, 2.75, 2.8, 2.87]}, "next_atom_beyond_those_A": 3.31, "Voronoi_volume_A3": 12.8, "from_the_nearest_Cu_site_A": 0.54, "Bader_charge_e": -0.76}, "Cu_atom_farthest_off_a_site": {"height_A": 1.11, "neighbours_A": {"Cu": [2.21, 2.23, 2.34, 2.35, 2.36, 2.49, 2.5, 2.54, 2.62, 2.75]}, "next_atom_beyond_those_A": 3.33, "Voronoi_volume_A3": 10.9, "from_the_nearest_Cu_site_A": 1.64}, "S_to_that_A": 3.5, "host_atoms_well_off_their_sites": 4, "over_the_lowest_form_eV": {"r²SCAN": 0.76}}], "main_hops": [{"hop": 1, "between_forms": ["A", "A"], "atoms_that_move_A": [["S", 2.53]], "S_at_the_top": {"height_A": 0.33, "neighbours_A": {"Cu": [2.11, 2.17, 2.2, 2.2, 2.27]}, "next_atom_beyond_those_A": 2.72, "Voronoi_volume_A3": 11.3, "Bader_charge_e": -0.74}, "top_over_its_two_ends_eV": {"r²SCAN": [0.34, 0.34]}, "top_over_the_lowest_form_eV": {"r²SCAN": 0.34}}, {"hop": 2, "between_forms": ["B", "one that isn't listed"], "atoms_that_move_A": [["Cu", 2.36], ["S", 2.2], ["Cu", 2.17], ["Cu", 1.83]], "S_at_the_top": {"height_A": 0.33, "neighbours_A": {"Cu": [2.26, 2.31, 2.31, 2.44, 2.47, 2.53, 2.74, 2.74, 2.74, 2.79, 2.95]}, "next_atom_beyond_those_A": 3.35, "Voronoi_volume_A3": 12.2, "Bader_charge_e": -0.75}, "top_over_the_lowest_form_eV": {"r²SCAN": 0.94}}, {"hop": 3, "between_forms": ["D", "B"], "atoms_that_move_A": [["Cu", 2.37], ["Cu", 1.84], ["S", 1.74]], "S_at_the_top": {"height_A": 0.39, "neighbours_A": {"Cu": [2.23, 2.27, 2.3, 2.36, 2.41]}, "next_atom_beyond_those_A": 2.69, "Voronoi_volume_A3": 12.6, "Bader_charge_e": -0.72}, "top_over_its_two_ends_eV": {"r²SCAN": [0.27, 1.01]}, "top_over_the_lowest_form_eV": {"r²SCAN": 1.03}}, {"hop": 4, "between_forms": ["C", "D"], "atoms_that_move_A": [["Cu", 2.95]], "Cu_at_the_top": {"height_A": 0.8, "neighbours_A": {"Cu": [2.23, 2.25, 2.28, 2.4, 2.54, 2.68, 2.74, 2.75], "S": [2.31]}, "next_atom_beyond_those_A": 3.07, "Voronoi_volume_A3": 11.8, "Bader_charge_e": 0.11}, "top_over_its_two_ends_eV": {"r²SCAN": [0.73, 0.28]}, "top_over_the_lowest_form_eV": {"r²SCAN": 1.04}}], "lowest_route_along_[1-10]": {"hops_in_a_repeat": 1, "repeat_A": {"[1-10]": 2.53, "[11-1]": 0.0}, "highest_hop": 1, "migration_barrier_eV": {"r²SCAN": 0.34, "PBEsol": 0.35, "RPBE": 0.26}}, "lowest_route_along_[11-1]": {"highest_hop": 4, "migration_barrier_eV": {"r²SCAN": 1.04, "PBEsol": 1.12, "RPBE": 0.94}}}], "result": {"in the perfect crystal": {"carried_in_r²SCAN_by": "S in place of Cu, with one Cu vacancy", "activation_energy_eV": {"r²SCAN": 1.47, "PBEsol": 1.61, "RPBE": 1.28}}, "along [1-10]": {"carried_in_r²SCAN_by": "S as an interstitial, or on a site beside an interstitial Cu atom", "activation_energy_eV": {"r²SCAN": 0.91, "PBEsol": 0.91, "RPBE": 0.71}}, "along [11-1]": {"carried_in_r²SCAN_by": "S in place of Cu, with one Cu vacancy", "activation_energy_eV": {"r²SCAN": 1.35, "PBEsol": 1.41, "RPBE": 1.14}}, "segregation_energy_eV_negative_if_bound": {"r²SCAN": -0.5, "PBEsol": -0.4, "RPBE": -0.39}, "easiest_top_over_the_lowest_state_in_the_perfect_crystal_eV": {"r²SCAN": 0.41, "PBEsol": 0.51, "RPBE": 0.32}, "easiest_direction_less_the_perfect_crystal_eV": {"r²SCAN": -0.57, "PBEsol": -0.7, "RPBE": -0.57}, "agreement": "The methods agree on the sign. In r²SCAN, PBEsol and RPBE the activation energy is lower along the boundary. They span 0.13 eV, or 19% of the largest.", "with_the_segregation_energy_counted": {"about": "That difference plus the segregation energy is the change in the activation energy of the flux of S, while it's dilute and in equilibrium with the perfect crystal. A strongly bound one soon fills its sites, and then gains less.", "easiest_direction_less_the_perfect_crystal_eV": {"r²SCAN": -1.07, "PBEsol": -1.11, "RPBE": -0.96}, "agreement": "The methods agree on the sign. In r²SCAN, PBEsol and RPBE that flux has a lower activation energy along the boundary. They span 0.15 eV, or 14% of the largest."}, "log10_rates": {"about": "The common logarithm of (kT/h) exp(−E/kT), per second, with that activation energy as E. The prefactor is assumed, and entropies and correlation are left out, so it may be off by a few powers of ten.", "at_100_C": {"easiest direction": {"r²SCAN": 0.6, "PBEsol": 0.6, "RPBE": 3.3, "spread": 2.7}, "perfect crystal": {"r²SCAN": -7.0, "PBEsol": -8.9, "RPBE": -4.4, "spread": 4.5}}, "at_400_C": {"easiest direction": {"r²SCAN": 6.3, "PBEsol": 6.3, "RPBE": 7.8, "spread": 1.5}, "perfect crystal": {"r²SCAN": 2.1, "PBEsol": 1.1, "RPBE": 3.6, "spread": 2.5}}}}, "structures": {"of": "S as an interstitial, or on a site beside an interstitial Cu atom, at the boundary, relaxed in r²SCAN", "cell_A": [[5.0567, 6.1932, 0.0], [-5.0567, 6.1932, 0.0], [0.0, 0.0, 42.5377]], "boundary_at_z_A": 21.27, "symbols": "Cu Cu Cu Cu Cu Cu Cu Cu Cu Cu Cu Cu Cu Cu Cu Cu Cu Cu Cu Cu Cu Cu Cu Cu Cu Cu Cu Cu Cu Cu Cu Cu Cu Cu Cu Cu Cu Cu Cu Cu Cu Cu Cu Cu Cu Cu Cu Cu Cu Cu Cu Cu Cu Cu Cu Cu Cu Cu Cu Cu Cu Cu Cu Cu Cu Cu Cu Cu Cu Cu Cu Cu Cu Cu Cu Cu Cu Cu Cu Cu Cu Cu Cu Cu Cu Cu Cu Cu Cu Cu Cu Cu Cu Cu Cu Cu Cu Cu Cu Cu Cu Cu Cu Cu Cu Cu Cu Cu Cu Cu Cu Cu Cu Cu Cu Cu Cu Cu Cu Cu Cu Cu Cu Cu Cu Cu Cu Cu Cu Cu Cu Cu Cu Cu Cu Cu Cu Cu Cu Cu Cu Cu Cu Cu Cu Cu Cu Cu Cu Cu Cu Cu Cu Cu Cu Cu Cu Cu Cu Cu Cu Cu Cu Cu Cu Cu Cu Cu Cu Cu Cu Cu Cu Cu Cu Cu Cu Cu Cu Cu Cu Cu Cu Cu Cu Cu Cu Cu Cu Cu Cu Cu Cu Cu Cu Cu Cu Cu Cu Cu Cu Cu Cu Cu Cu Cu Cu Cu Cu Cu Cu Cu Cu Cu Cu Cu Cu Cu Cu Cu Cu Cu Cu Cu Cu Cu Cu Cu Cu Cu Cu Cu S", "lowest_form_A": [[-1.26, 10.34, 0.87], [-2.53, 6.25, 0.92], [-2.53, 9.82, 40.98], [-1.26, 11.95, 41.42], [-1.26, 8.12, 42.4], [1.26, 4.15, 0.87], [0.0, 0.06, 0.92], [0.0, 3.63, 40.98], [1.26, 5.76, 41.42], [1.26, 1.93, 42.4], [1.26, 10.34, 0.87], [0.0, 6.25, 0.92], [0.0, 9.82, 40.98], [1.26, 11.95, 41.42], [1.26, 8.12, 42.4], [3.79, 10.34, 0.87], [2.53, 6.25, 0.92], [2.53, 9.82, 40.98], [3.79, 11.95, 41.42], [3.79, 8.12, 42.4], [-2.53, 8.52, 2.01], [-1.26, 6.57, 2.94], [-2.53, 10.68, 3.22], [-1.26, 8.71, 4.18], [-2.53, 6.65, 5.0], [-1.26, 10.78, 5.52], [-2.53, 8.74, 6.36], [-1.26, 6.67, 7.11], [-2.53, 10.8, 7.75], [-1.26, 8.74, 8.53], [-2.53, 6.67, 9.26], [-1.27, 10.8, 9.95], [-2.53, 8.74, 10.7], [-1.27, 6.67, 11.42], [-2.53, 10.8, 12.14], [-1.27, 8.74, 12.87], [-2.54, 6.67, 13.59], [-1.27, 10.8, 14.33], [-2.55, 8.74, 15.04], [-1.27, 6.68, 15.75], [-2.56, 10.81, 16.48], [-1.32, 8.75, 17.16], [-2.53, 6.69, 17.94], [-1.31, 10.83, 18.67], [-2.58, 8.74, 19.45], [-1.29, 6.58, 20.07], [-1.32, 10.23, 21.11], [-1.43, 7.98, 22.84], [-2.52, 12.12, 22.09], [-2.58, 10.05, 23.4], [-1.28, 12.12, 24.18], [-2.59, 7.98, 24.89], [-1.28, 10.02, 25.58], [-2.53, 12.08, 26.36], [-1.28, 7.95, 27.06], [-2.54, 10.0, 27.77], [-1.26, 12.06, 28.5], [-2.54, 7.92, 29.22], [-1.27, 9.98, 29.94], [-2.53, 12.03, 30.68], [-1.27, 7.9, 31.39], [-2.53, 9.95, 32.13], [-1.26, 12.01, 32.85], [-2.53, 7.87, 33.56], [-1.26, 9.93, 34.3], [-2.53, 11.99, 35.02], [-1.26, 7.85, 35.72], [-2.53, 9.91, 36.49], [-1.26, 11.96, 37.18], [-2.53, 7.83, 37.88], [-1.26, 9.88, 38.7], [-2.53, 11.93, 39.32], [-1.26, 7.81, 40.02], [0.0, 2.32, 2.01], [1.27, 0.37, 2.94], [0.0, 4.48, 3.22], [1.27, 2.51, 4.18], [0.0, 0.46, 5.0], [1.26, 4.59, 5.52], [0.0, 2.55, 6.36], [1.26, 0.47, 7.11], [-0.0, 4.61, 7.76], [1.26, 2.55, 8.52], [-0.0, 0.48, 9.26], [1.26, 4.61, 9.95], [-0.0, 2.55, 10.69], [1.26, 0.48, 11.43], [-0.0, 4.61, 12.12], [1.25, 2.55, 12.86], [-0.0, 0.48, 13.61], [1.25, 4.61, 14.3], [-0.01, 2.54, 15.06], [1.26, 0.49, 15.79], [-0.01, 4.61, 16.48], [1.24, 2.55, 17.26], [-0.01, 0.49, 17.97], [1.24, 4.58, 18.69], [-0.01, 2.51, 19.57], [1.26, 0.43, 20.13], [1.24, 4.05, 21.11], [1.23, 1.88, 22.38], [-0.01, 5.94, 22.12], [-0.01, 3.85, 23.37], [1.26, 5.9, 24.24], [-0.01, 1.8, 24.75], [1.24, 3.83, 25.61], [-0.01, 5.89, 26.38], [1.24, 1.76, 27.04], [-0.0, 3.81, 27.79], [1.26, 5.87, 28.52], [-0.0, 1.73, 29.23], [1.26, 3.78, 29.96], [-0.0, 5.84, 30.68], [1.26, 1.7, 31.4], [-0.0, 3.76, 32.13], [1.26, 5.82, 32.85], [-0.0, 1.68, 33.56], [1.26, 3.74, 34.3], [-0.0, 5.79, 35.01], [1.26, 1.66, 35.73], [0.0, 3.71, 36.49], [1.26, 5.77, 37.17], [0.0, 1.64, 37.88], [1.26, 3.69, 38.7], [0.0, 5.74, 39.32], [1.27, 1.61, 40.02], [0.0, 8.52, 2.01], [1.26, 6.57, 2.94], [0.0, 10.68, 3.22], [1.27, 8.71, 4.18], [0.0, 6.65, 5.0], [1.26, 10.78, 5.52], [0.0, 8.74, 6.36], [1.26, 6.67, 7.11], [-0.0, 10.8, 7.75], [1.26, 8.74, 8.53], [-0.0, 6.67, 9.26], [1.26, 10.8, 9.95], [-0.0, 8.74, 10.7], [1.26, 6.67, 11.42], [-0.0, 10.8, 12.14], [1.26, 8.74, 12.87], [-0.0, 6.68, 13.58], [1.26, 10.8, 14.33], [-0.01, 8.74, 15.03], [1.26, 6.68, 15.75], [-0.01, 10.81, 16.52], [1.3, 8.75, 17.16], [-0.01, 6.65, 17.9], [1.3, 10.83, 18.67], [-0.01, 8.81, 19.14], [1.28, 6.58, 20.07], [1.31, 10.23, 21.11], [1.41, 7.98, 22.84], [-0.01, 12.13, 22.08], [-0.01, 10.06, 23.42], [1.26, 12.12, 24.18], [-0.01, 7.97, 24.92], [1.27, 10.02, 25.58], [-0.01, 12.1, 26.32], [1.27, 7.95, 27.06], [-0.0, 10.01, 27.76], [1.25, 12.06, 28.5], [-0.0, 7.93, 29.22], [1.26, 9.98, 29.94], [-0.0, 12.03, 30.68], [1.26, 7.9, 31.39], [-0.0, 9.95, 32.12], [1.26, 12.01, 32.85], [-0.0, 7.87, 33.56], [1.26, 9.93, 34.3], [-0.0, 11.98, 35.02], [1.26, 7.85, 35.72], [0.0, 9.91, 36.5], [1.26, 11.96, 37.18], [0.0, 7.83, 37.88], [1.26, 9.88, 38.7], [0.0, 11.93, 39.32], [1.27, 7.8, 40.02], [2.53, 8.52, 2.01], [3.79, 6.57, 2.94], [2.53, 10.68, 3.22], [3.8, 8.71, 4.18], [2.53, 6.65, 5.0], [3.8, 10.78, 5.52], [2.53, 8.74, 6.36], [3.79, 6.67, 7.11], [2.53, 10.8, 7.75], [3.79, 8.74, 8.52], [2.53, 6.67, 9.26], [3.79, 10.8, 9.95], [2.53, 8.74, 10.7], [3.79, 6.67, 11.43], [2.52, 10.8, 12.14], [3.79, 8.74, 12.87], [2.53, 6.67, 13.59], [3.79, 10.8, 14.3], [2.54, 8.74, 15.04], [3.79, 6.68, 15.79], [2.54, 10.82, 16.48], [3.8, 8.74, 17.26], [2.51, 6.69, 17.94], [3.8, 10.77, 18.69], [2.56, 8.73, 19.45], [3.78, 6.62, 20.13], [3.8, 10.24, 21.11], [3.82, 8.07, 22.38], [2.5, 12.12, 22.09], [2.56, 10.05, 23.4], [3.78, 12.1, 24.24], [2.58, 7.98, 24.89], [3.8, 10.02, 25.61], [2.51, 12.08, 26.36], [3.8, 7.95, 27.04], [2.53, 10.0, 27.77], [3.78, 12.06, 28.52], [2.53, 7.92, 29.22], [3.79, 9.98, 29.96], [2.52, 12.04, 30.68], [3.79, 7.9, 31.4], [2.52, 9.95, 32.13], [3.79, 12.01, 32.85], [2.53, 7.88, 33.56], [3.79, 9.93, 34.3], [2.53, 11.98, 35.02], [3.79, 7.85, 35.73], [2.53, 9.91, 36.49], [3.79, 11.96, 37.17], [2.53, 7.83, 37.88], [3.79, 9.88, 38.71], [2.53, 11.93, 39.32], [3.79, 7.81, 40.02], [-0.0, 8.27, 21.21]], "top_of_the_easiest_route_A": [[-1.26, 10.34, 0.87], [-2.53, 6.25, 0.92], [-2.53, 9.82, 40.98], [-1.26, 11.95, 41.42], [-1.26, 8.12, 42.4], [1.26, 4.15, 0.87], [0.0, 0.06, 0.92], [0.0, 3.63, 40.98], [1.26, 5.76, 41.42], [1.26, 1.93, 42.4], [1.26, 10.34, 0.87], [0.0, 6.25, 0.92], [0.0, 9.82, 40.98], [1.26, 11.95, 41.42], [1.26, 8.12, 42.4], [3.79, 10.34, 0.87], [2.53, 6.25, 0.92], [2.53, 9.82, 40.98], [3.79, 11.95, 41.42], [3.79, 8.12, 42.4], [-2.53, 8.51, 2.01], [-1.26, 6.56, 2.94], [-2.53, 10.67, 3.22], [-1.26, 8.7, 4.18], [-2.53, 6.64, 5.0], [-1.26, 10.77, 5.52], [-2.53, 8.72, 6.36], [-1.26, 6.65, 7.11], [-2.53, 10.78, 7.76], [-1.26, 8.72, 8.53], [-2.53, 6.65, 9.26], [-1.26, 10.78, 9.95], [-2.53, 8.72, 10.7], [-1.27, 6.65, 11.42], [-2.53, 10.78, 12.13], [-1.27, 8.71, 12.87], [-2.54, 6.64, 13.59], [-1.26, 10.77, 14.31], [-2.54, 8.7, 15.04], [-1.28, 6.65, 15.77], [-2.54, 10.77, 16.45], [-1.3, 8.72, 17.24], [-2.53, 6.65, 17.97], [-1.33, 10.79, 18.68], [-2.56, 8.68, 19.56], [-1.28, 6.6, 20.1], [-1.32, 10.29, 21.12], [-1.3, 8.12, 22.54], [-2.55, 12.2, 22.12], [-2.55, 10.11, 23.38], [-1.3, 12.2, 24.21], [-2.56, 8.05, 24.79], [-1.3, 10.1, 25.6], [-2.53, 12.14, 26.39], [-1.3, 8.01, 27.07], [-2.54, 10.06, 27.8], [-1.26, 12.11, 28.52], [-2.54, 7.97, 29.23], [-1.27, 10.03, 29.96], [-2.53, 12.08, 30.69], [-1.27, 7.94, 31.4], [-2.53, 9.99, 32.14], [-1.26, 12.04, 32.85], [-2.53, 7.91, 33.57], [-1.26, 9.96, 34.31], [-2.53, 12.01, 35.02], [-1.26, 7.88, 35.73], [-2.53, 9.93, 36.5], [-1.26, 11.98, 37.18], [-2.53, 7.84, 37.88], [-1.26, 9.89, 38.71], [-2.53, 11.94, 39.32], [-1.26, 7.81, 40.02], [0.0, 2.32, 2.01], [1.27, 0.37, 2.94], [0.0, 4.48, 3.22], [1.27, 2.5, 4.18], [0.0, 0.44, 5.0], [1.26, 4.57, 5.53], [0.0, 2.53, 6.36], [1.26, 0.46, 7.11], [-0.0, 4.59, 7.76], [1.26, 2.53, 8.52], [-0.0, 0.46, 9.26], [1.26, 4.58, 9.95], [-0.0, 2.52, 10.7], [1.26, 0.46, 11.42], [-0.01, 4.58, 12.13], [1.26, 2.52, 12.87], [0.0, 0.45, 13.59], [1.26, 4.58, 14.29], [-0.0, 2.51, 15.04], [1.26, 0.43, 15.78], [-0.0, 4.58, 16.45], [1.25, 2.45, 17.21], [-0.02, 0.46, 17.97], [1.25, 4.4, 18.56], [0.01, 2.49, 19.56], [1.25, 0.41, 20.13], [1.25, 4.01, 21.13], [1.25, 1.91, 22.44], [0.0, 6.01, 22.12], [0.0, 3.91, 23.38], [1.25, 5.95, 24.28], [0.01, 1.86, 24.79], [1.25, 3.88, 25.61], [-0.01, 5.95, 26.39], [1.26, 1.81, 27.02], [0.0, 3.86, 27.8], [1.26, 5.92, 28.54], [0.0, 1.78, 29.23], [1.26, 3.83, 29.97], [-0.01, 5.89, 30.69], [1.26, 1.75, 31.41], [-0.0, 3.8, 32.14], [1.26, 5.85, 32.86], [-0.0, 1.71, 33.57], [1.26, 3.76, 34.31], [-0.0, 5.82, 35.02], [1.26, 1.68, 35.73], [-0.0, 3.73, 36.5], [1.26, 5.78, 37.18], [0.0, 1.65, 37.88], [1.26, 3.7, 38.71], [0.0, 5.74, 39.32], [1.27, 1.62, 40.02], [0.0, 8.51, 2.01], [1.27, 6.56, 2.94], [0.0, 10.67, 3.22], [1.27, 8.7, 4.18], [0.0, 6.64, 5.0], [1.27, 10.77, 5.52], [0.0, 8.72, 6.36], [1.26, 6.65, 7.12], [-0.0, 10.78, 7.75], [1.26, 8.72, 8.53], [-0.0, 6.65, 9.26], [1.26, 10.78, 9.95], [-0.0, 8.72, 10.7], [1.26, 6.65, 11.43], [-0.0, 10.78, 12.14], [1.26, 8.71, 12.88], [-0.01, 6.64, 13.59], [1.26, 10.76, 14.33], [-0.02, 8.71, 15.06], [1.26, 6.65, 15.75], [-0.02, 10.77, 16.51], [1.26, 8.71, 17.21], [-0.01, 6.64, 17.9], [1.25, 10.8, 18.67], [-0.12, 8.78, 19.35], [1.26, 6.18, 19.97], [1.25, 10.38, 21.13], [1.25, 8.08, 23.05], [-0.03, 12.22, 22.11], [-0.05, 10.14, 23.42], [1.25, 12.18, 24.19], [-0.07, 8.05, 24.97], [1.25, 10.09, 25.59], [-0.01, 12.15, 26.33], [1.26, 8.0, 27.08], [-0.01, 10.06, 27.77], [1.26, 12.11, 28.5], [-0.01, 7.98, 29.23], [1.26, 10.03, 29.95], [0.0, 12.08, 30.68], [1.26, 7.94, 31.4], [-0.0, 9.99, 32.13], [1.26, 12.04, 32.85], [-0.0, 7.91, 33.56], [1.26, 9.96, 34.31], [-0.0, 12.01, 35.02], [1.26, 7.88, 35.73], [0.0, 9.93, 36.5], [1.26, 11.98, 37.18], [0.0, 7.84, 37.88], [1.26, 9.89, 38.71], [0.0, 11.94, 39.32], [1.27, 7.81, 40.03], [2.53, 8.51, 2.01], [3.79, 6.56, 2.94], [2.53, 10.67, 3.22], [3.8, 8.7, 4.18], [2.53, 6.64, 5.0], [3.79, 10.77, 5.52], [2.53, 8.72, 6.36], [3.79, 6.65, 7.11], [2.53, 10.78, 7.75], [3.79, 8.72, 8.53], [2.53, 6.65, 9.26], [3.79, 10.78, 9.95], [2.52, 8.72, 10.7], [3.79, 6.65, 11.43], [2.52, 10.78, 12.14], [3.79, 8.71, 12.87], [2.53, 6.64, 13.59], [3.78, 10.77, 14.31], [2.53, 8.71, 15.06], [3.8, 6.65, 15.77], [2.53, 10.77, 16.51], [3.82, 8.72, 17.24], [2.52, 6.64, 17.9], [3.84, 10.79, 18.68], [2.63, 8.78, 19.36], [3.79, 6.6, 20.1], [3.83, 10.29, 21.12], [3.81, 8.12, 22.54], [2.54, 12.22, 22.1], [2.55, 10.14, 23.42], [3.8, 12.2, 24.21], [2.58, 8.05, 24.97], [3.81, 10.1, 25.6], [2.52, 12.15, 26.33], [3.82, 8.01, 27.07], [2.52, 10.06, 27.77], [3.78, 12.11, 28.52], [2.53, 7.98, 29.23], [3.79, 10.03, 29.96], [2.52, 12.08, 30.68], [3.79, 7.94, 31.4], [2.52, 9.99, 32.13], [3.79, 12.04, 32.85], [2.53, 7.91, 33.56], [3.79, 9.96, 34.31], [2.53, 12.01, 35.02], [3.79, 7.88, 35.73], [2.53, 9.93, 36.5], [3.79, 11.98, 37.18], [2.53, 7.84, 37.88], [3.79, 9.89, 38.71], [2.53, 11.94, 39.32], [3.8, 7.81, 40.02], [1.25, 8.12, 20.94]]}, "notes_on_the_results": {"doubts": ["For S in place of Cu, with one Cu vacancy, at the boundary: in this narrow cell it can travel through its periodic image, by a closed row of displaced atoms or by leaving a part of itself behind, which is no lone defect's route. Such forms, and the hops whose proposed paths do so, were set aside. ", "For S as an interstitial, or on a site beside an interstitial Cu atom, at the boundary: at its highest point along [11-1] the two sides have sheared by 0.6 Å, which one defect couldn't do to a wide boundary, so that barrier may depend on the cell's width."]}, "run_times": ["search for forms and paths on the learned potential PET-MAD, 27 runs (107 to 233 atoms): 2 to 5,277 s each on 8 vCPUs (AMD EPYC, Intel Xeon).", "search for forms and paths on the learned potential PET-MAD, 3 runs (231 to 233 atoms): 3,184 to 5,888 s each on 16 vCPUs (AMD EPYC, Intel Xeon).", "r²SCAN relaxations of forms, paths and saddles in the DFT code, 100 runs (231 to 233 atoms): 155 to 8,137 s each on 16 vCPUs (AMD EPYC, AMD EPYC 9755, Intel Xeon, Intel Xeon 6975P-C, Intel Xeon Platinum 8259CL).", "r²SCAN single point, with a search for lower electronic states, in the DFT code, 24 runs (107 to 233 atoms): 41 to 136 s each on one H100.", "PBEsol stresses of the perfect crystal, for its lattice, in the DFT code (1 atoms): 4 s on 16 vCPUs (AMD EPYC).", "PBEsol single point, with a search for lower electronic states, in the DFT code, 11 runs (231 to 233 atoms): 42 to 53 s each on one H100.", "RPBE stresses of the perfect crystal, for its lattice, in the DFT code (1 atoms): 5 s on 16 vCPUs (AMD EPYC).", "RPBE single point, with a search for lower electronic states, in the DFT code, 11 runs (231 to 233 atoms): 45 to 87 s each on one H100.", "r²SCAN single point, with a search for lower electronic states, in the DFT code, 4 runs (107 to 232 atoms): 30 to 110 s each on one H200.", "PBEsol single point, with a search for lower electronic states, in the DFT code (232 atoms): 45 s on one H200.", "RPBE single point, with a search for lower electronic states, in the DFT code (232 atoms): 41 s on one H200.", "r²SCAN relaxations of forms, paths and saddles in the DFT code, 4 runs (107 to 108 atoms): 102 to 197 s each on 8 vCPUs (AMD EPYC).", "PBEsol single point, with a search for lower electronic states, in the DFT code, 4 runs (107 to 108 atoms): 311 to 346 s each on 8 vCPUs (AMD EPYC).", "RPBE single point, with a search for lower electronic states, in the DFT code, 4 runs (107 to 108 atoms): 335 to 354 s each on 8 vCPUs (AMD EPYC).", "r²SCAN single point, with a search for lower electronic states, in the DFT code (108 atoms): 371 s on 16 vCPUs (AMD EPYC)."]}